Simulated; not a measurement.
{"formula": "CdThMo3O12", "space_group": "P6_3/m", "property": "spin–orbit splittings at the band edges", "method": {"name": "r²SCAN with spin–orbit coupling", "program": "dft", "known_error": "In our tests on 11 semiconductors with no atom heavier than tellurium, r²SCAN's split-off energies were typically 5% under the measured ones (in Carrier and Wei, arXiv:cond-mat/0403409), while its gaps are usually too narrow, and its spin splittings have had only one test against measurement (Sakano et al., arXiv:1205.3005)."}, "notes": ["The bands, and so the gap, were made self-consistent with spin–orbit coupling, with no atom moved.", "The crystal has an inversion, which with time reversal keeps every level twofold, so no band's spins are split.", "Coordinates of k are in the reciprocal axes of the conventional cell.", "The remaining notes are on the crystal's structure and ground state.", "In a wide-gap oxide of Ti, V, Nb, Ta, Mo or W, the gap in r²SCAN is typically 0 to 15% below the measured edge of absorption, by our tests."], "values": {"r²SCAN_gap_without_the_coupling_eV": 4.13, "r²SCAN_gap_with_the_coupling_eV": 4.13, "valence_top_at": "M", "conduction_bottom_at": "near k = (0.33, 0.33, 0.27)", "valence_spin_splitting_meV": 0, "valence_spin_splitting_coefficient_α_eV_Å": 0, "conduction_spin_splitting_meV": 0, "conduction_spin_splitting_coefficient_α_eV_Å": 0}, "structure": {"cell": {"a": 9.832, "c": 6.359}, "sites": [["Cd", "2b", 0, 0, 0], ["Th", "2c", "1/3", "2/3", 0.25], ["Mo", "6h", 0.3879, 0.0973, 0.25], ["O", "6h", 0.0487, 0.4887, 0.25], ["O", "6h", 0.1783, 0.0176, 0.25], ["O", "12i", 0.2152, 0.7478, 0.5255]], "relaxed_in": "r²SCAN", "starting_structure": "a measured one from the Crystallography Open Database"}, "ground_state": {"method": "r²SCAN", "program": "dft", "energy_above_hull_meV_per_atom": 0, "magnetic_order": "none"}, "notes_on_the_results": {"notes": ["Without the coupling, neither edge is a threefold level that lies clear of the other bands, so no split-off energy is given."]}, "run_times": {"this_property": ["r²SCAN+SOC single point with band energies (34 atoms, 36 k-points, with a search for the band edges over many further k-points): 45 s on 16 vCPUs (AMD EPYC)."]}}